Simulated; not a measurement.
{"formula": "MnNiPdGa", "space_group": "F-43m", "property": "optical response and colour of a metal", "method": {"name": "r²SCAN", "program": "dft", "known_error": "In our tests on 21 metals, its reflectance near 633 nm missed the measured one by 4 percentage points in the median, but by 19 to 28 in copper, TiN and AuAl₂, and in an earlier test by 38 in VN."}, "notes": ["The spectrum is that of independent particles, without local fields or spin–orbit coupling. The free electrons' damping isn't calculated, but taken as 0.1 eV. The transitions between bands are smeared by 0.1 eV, and their lifetimes, which would smooth peaks and dips, are left out.", "A reflectance is a flat surface's at normal incidence, and the colour is that of its mirror reflection in daylight. They and ε are means over polarisations. The film is free-standing and has that mean ε, and the sunlight is AM1.5G. The sphere is far smaller than the wavelength, and a value for a range is a mean over photon energy.", "These are the figures of the magnetic order that is given, and can change much with that order. The plasma energy and colour can be far off if the moments are false.", "The lowest plasmon is taken as the first energy at which ε₁ rises through zero with an ε₂ under 2, or under 5 if that zero is sharp. The strongest peak of energy loss can lie far higher. Over 8 eV ε₁ often grazes zero, so the plasmon can be many eV wide, and another zero could have counted. Its energy hasn't been tested against measurement.", "The remaining notes are on the crystal's structure and ground state.", "r²SCAN can give a metal moments that are too large, or that the real one lacks, and can choose the wrong order."], "values": {"unscreened_plasma_energy_of_free_electrons_eV": 6.83, "lowest_plasmon_eV": 14.26, "interband_onset_eV": null, "reflectance_percent": {"450 nm": 45, "550 nm": 45, "633 nm": 48, "650 nm": 49}, "permittivity_at_633_nm": {"ε1": -2.0, "ε2": 11}, "interband_ε2": {"0.5 eV": 11, "0.75 eV": 8.1, "1 eV": 9.4, "1.25 eV": 11, "1.5 eV": 8.5, "2 eV": 10, "3 eV": 8.7, "5 eV": 6.5}, "plasmonic_quality_−ε1/ε2_at_633_nm": 0.18, "colour_CIELAB": {"L*": 73, "a*": 0, "b*": 1, "C*": 1}, "sunlight_absorbed_by_an_opaque_piece_percent": 38, "daylight_through_a_10_nm_film_percent": 35, "absorption_of_a_small_sphere_in_water_um2_per_um3": {"400 to 700 nm": 22, "700 to 1350 nm": 8.0}, "mean_interband_ε2_from_800_to_2500_nm": 9.2}, "structure": {"cell": {"a": 5.985}, "sites": [["Mn", "4a", 0, 0, 0], ["Ni", "4c", 0.25, 0.25, 0.25], ["Pd", "4d", 0.75, 0.75, 0.75], ["Ga", "4b", 0.5, 0.5, 0.5]], "relaxed_in": "r²SCAN", "starting_structure": "a calculated one from the Open Quantum Materials Database"}, "ground_state": {"method": "r²SCAN", "program": "dft", "energy_above_hull_meV_per_atom": 65, "magnetic_order": "ferromagnetic"}, "notes_on_the_results": {"notes": ["The mean ε₁ first rises through zero at 2.13 eV, but with an ε₂ of 11 that is too damped to count as a plasmon. The lowest zero that is sharp, or has little loss, is the plasmon at 14.26 eV.", "Up to 8 eV, the mean ε₂ of the transitions between bands has local peaks of 13 at 2.4 eV and 11 at 3.8 eV. It is already over 1 at 0.3 eV, the lowest energy that is looked at, so no onset is given. A clear window, in which it stays under 1 just above the plasmon, is looked for only where the plasmon lies under 5 eV.", "Between 0.5 and 5 eV, a small sphere of it in water absorbs with its most prominent peak at 4.84 eV, where its cross-section for each volume is 70 μm² per μm³ and ε is −1.1 + 6.6i. The sphere's plasmon needs ε₁ near −3.5 and a small ε₂."]}, "run_times": {"this_property": ["r²SCAN single point with independent-particle optics (4 atoms, 16×16×16 k-mesh, 69 bands, k·p interpolation between the k-points, spin-polarised): 2.2 min on 4 vCPUs (Intel Xeon)."]}}